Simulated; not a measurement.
{"series": "surface segregation, as the dopant changes (its sublattice: anion sites; crystal: InN; face: (0001)-2×2 with metal adatoms; cover: none)", "what_changes": "the dopant", "about": "These values are gathered from the members' own records, and the series may have further members that aren't given here. A pair of members is compared in the methods that have both. The methods disagree on it if two put it in opposite orders, each by more than any stated margin, and it's otherwise too close to tell if one is within that margin. Signs are counted likewise. A percentage is null where the mean size is within the margin. Agreement between methods doesn't show that they're right.", "quantities": [{"quantity": "the segregation energy from a deep layer to the lowest site in the outermost layer of the atoms that it replaces, with any cover left in place, in eV", "methods_and_checks": ["Plane-wave PAW DFT on slabs in the DFT code, with no zero-point terms. The structures were relaxed with r²SCAN+rVV10, and any other method is a single point on those. This sort of step missed our check against measurements. Against 6 measured segregation enthalpies on Si(001) and Ge(001), r²SCAN+rVV10 was off by 0.29 eV on average (53% of their mean size), and too low in 4. On the same structures the error was 0.30 eV (53%) in HSE06-D3(BJ), 0.26 eV (47%) in rev-vdW-DF2, 0.28 eV (51%) in RPBE. Of 9 differences over 0.3 eV between those cases, r²SCAN+rVV10 had the right sign in 8, and was off by 0.39 eV (72%) on average. The references are all one laboratory's, from growth that may not have reached equilibrium, and no compound was checked. RPBE has no dispersion term, so can put a state that dispersion binds, as it does a large adsorbed molecule, far too high. The methods' agreement is therefore also counted without it. "], "members": [{"member": "As", "r²SCAN+rVV10": -1.01, "HSE06-D3(BJ)": -0.94, "rev-vdW-DF2": -0.99, "RPBE": -0.97}, {"member": "C", "note": "Its own record lists a doubt. Its deep reference's carrier lies at the surface, so the value depends on that depth. The program warned of one of its states in rev-vdW-DF2 and RPBE.", "r²SCAN+rVV10": -0.65, "HSE06-D3(BJ)": -0.62, "rev-vdW-DF2": -0.65, "RPBE": -0.7}, {"member": "O", "note": "Its own record lists a doubt.", "r²SCAN+rVV10": -0.83, "HSE06-D3(BJ)": -0.97, "rev-vdW-DF2": -0.7, "RPBE": -0.63}, {"member": "P", "note": "Its own record lists a doubt.", "r²SCAN+rVV10": -0.7, "HSE06-D3(BJ)": -0.64, "rev-vdW-DF2": -0.66, "RPBE": -0.62}, {"member": "S", "note": "Its own record lists a doubt.", "r²SCAN+rVV10": -1.15, "HSE06-D3(BJ)": -1.21, "rev-vdW-DF2": -1.06, "RPBE": -1.04}, {"member": "Sb", "note": "Its own record lists a doubt.", "r²SCAN+rVV10": -2.13, "HSE06-D3(BJ)": -1.99, "rev-vdW-DF2": -2.07, "RPBE": -2.1}], "agreement": {"margin": 0.03, "all methods but RPBE": {"on_each_member's_sign": {"agree": 6, "disagree": 0}, "on_each_pair's_order": {"agree": 13, "disagree": 0, "too_close_to_tell": 2}}, "all methods": {"on_each_member's_sign": {"agree": 6, "disagree": 0}, "on_each_pair's_order": {"agree": 11, "disagree": 2, "too_close_to_tell": 2}}, "HSE06-D3(BJ) against r²SCAN+rVV10": {"on_each_member's_sign": {"agree": 6, "disagree": 0}, "on_each_pair's_order": {"agree": 13, "disagree": 0, "too_close_to_tell": 2}, "mean_difference": 0.0167, "mean_absolute_difference_as_percent_of_the_mean_size": 7.7, "mean_absolute_difference_in_changes_between_members_as_percent_of_their_mean_size": 20.4}, "rev-vdW-DF2 against r²SCAN+rVV10": {"on_each_member's_sign": {"agree": 6, "disagree": 0}, "on_each_pair's_order": {"agree": 14, "disagree": 0, "too_close_to_tell": 1}, "mean_difference": 0.0567, "mean_absolute_difference_as_percent_of_the_mean_size": 5.3, "mean_absolute_difference_in_changes_between_members_as_percent_of_their_mean_size": 9.9}, "RPBE against r²SCAN+rVV10": {"on_each_member's_sign": {"agree": 6, "disagree": 0}, "on_each_pair's_order": {"agree": 12, "disagree": 2, "too_close_to_tell": 1}, "mean_difference": 0.0683, "mean_absolute_difference_as_percent_of_the_mean_size": 7.9, "mean_absolute_difference_in_changes_between_members_as_percent_of_their_mean_size": 17.1}}}, {"quantity": "the segregation energy from a deep layer to the lowest site in the second outermost layer of the atoms that it replaces, with any cover left in place, in eV", "methods_and_checks": ["Plane-wave PAW DFT on slabs in the DFT code, with no zero-point terms. The structures were relaxed with r²SCAN+rVV10, and any other method is a single point on those. This sort of step missed our check against measurements. Against 6 measured segregation enthalpies on Si(001) and Ge(001), r²SCAN+rVV10 was off by 0.29 eV on average (53% of their mean size), and too low in 4. On the same structures the error was 0.30 eV (53%) in HSE06-D3(BJ), 0.26 eV (47%) in rev-vdW-DF2, 0.28 eV (51%) in RPBE. Of 9 differences over 0.3 eV between those cases, r²SCAN+rVV10 had the right sign in 8, and was off by 0.39 eV (72%) on average. The references are all one laboratory's, from growth that may not have reached equilibrium, and no compound was checked. RPBE has no dispersion term, so can put a state that dispersion binds, as it does a large adsorbed molecule, far too high. The methods' agreement is therefore also counted without it. "], "members": [{"member": "As", "note": "The program warned of one of its states in RPBE.", "r²SCAN+rVV10": -0.26, "HSE06-D3(BJ)": -0.23, "rev-vdW-DF2": -0.3, "RPBE": -0.31}, {"member": "C", "note": "Its own record lists a doubt. Its deep reference's carrier lies at the surface, so the value depends on that depth. The program warned of one of its states in rev-vdW-DF2 and RPBE.", "r²SCAN+rVV10": -0.21, "HSE06-D3(BJ)": -0.2, "rev-vdW-DF2": -0.2, "RPBE": -0.23}, {"member": "O", "note": "Its own record lists a doubt.", "r²SCAN+rVV10": -0.14, "HSE06-D3(BJ)": -0.19, "rev-vdW-DF2": -0.1, "RPBE": -0.07}, {"member": "P", "note": "Its own record lists a doubt.", "r²SCAN+rVV10": -0.19, "HSE06-D3(BJ)": -0.17, "rev-vdW-DF2": -0.22, "RPBE": -0.22}, {"member": "S", "note": "Its own record lists a doubt.", "r²SCAN+rVV10": -0.3, "HSE06-D3(BJ)": -0.34, "rev-vdW-DF2": -0.25, "RPBE": -0.23}, {"member": "Sb", "note": "Its own record lists a doubt. The program warned of one of its states in rev-vdW-DF2 and RPBE.", "r²SCAN+rVV10": -0.51, "HSE06-D3(BJ)": -0.46, "rev-vdW-DF2": -0.56, "RPBE": -0.57}], "agreement": {"margin": 0.03, "all methods but RPBE": {"on_each_member's_sign": {"agree": 6, "disagree": 0}, "on_each_pair's_order": {"agree": 9, "disagree": 1, "too_close_to_tell": 5}}, "all methods": {"on_each_member's_sign": {"agree": 6, "disagree": 0}, "on_each_pair's_order": {"agree": 8, "disagree": 1, "too_close_to_tell": 6}}, "HSE06-D3(BJ) against r²SCAN+rVV10": {"on_each_member's_sign": {"agree": 6, "disagree": 0}, "on_each_pair's_order": {"agree": 11, "disagree": 0, "too_close_to_tell": 4}, "mean_difference": 0.00333, "mean_absolute_difference_as_percent_of_the_mean_size": 12.4, "mean_absolute_difference_in_changes_between_members_as_percent_of_their_mean_size": 32.3}, "rev-vdW-DF2 against r²SCAN+rVV10": {"on_each_member's_sign": {"agree": 6, "disagree": 0}, "on_each_pair's_order": {"agree": 12, "disagree": 1, "too_close_to_tell": 2}, "mean_difference": -0.00333, "mean_absolute_difference_as_percent_of_the_mean_size": 13.7, "mean_absolute_difference_in_changes_between_members_as_percent_of_their_mean_size": 35.0}, "RPBE against r²SCAN+rVV10": {"on_each_member's_sign": {"agree": 6, "disagree": 0}, "on_each_pair's_order": {"agree": 11, "disagree": 1, "too_close_to_tell": 3}, "mean_difference": -0.00333, "mean_absolute_difference_as_percent_of_the_mean_size": 18.6, "mean_absolute_difference_in_changes_between_members_as_percent_of_their_mean_size": 45.7}}}]}